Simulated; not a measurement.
{"formula": "AuIn2", "space_group": "Fm-3m", "property": "orbital make-up of the electronic states", "method": {"name": "r²SCAN, with Löwdin's projections of the states", "program": "our DFT code", "known_error": "In our tests on 61 crystals, our DFT code and VASP agreed within 0.05 eV on a centre and 1 point on a share nine times in ten, but another choice of orbitals often changes a share by 10 to 60% of itself, and typically moves a centre by 0.1 eV, or by 0.3 for an early metal's d and 0.7 for a metal's p."}, "notes": ["Our DFT code projects the states on free atoms' orbitals, made orthogonal by Löwdin's method, and our own script averages over energy, so counts and shares are approximate.", "A shell's centre is the mean energy of the middle 80% of its filled states, over all its element's atoms, and its marks are the means around their 10% and 90% points. Its count includes its share of the bonds, so a formally empty shell has one too.", "Energies are from the Fermi level, and states are counted down to −12 eV, or −17 for In 5s and In 5p. A shell may have gaps between its marks, so its centre is a mean and needn't be a level. Weight in a distant band can pull a mark far out, and the centre too.", "Densities of states are of both spins, and are converged to about 5%, except beside narrow peaks and in dips. Those at the Fermi level are averaged over about 0.1 eV, so beside a steep edge they take in its tail.", "The rest of the states lies in shells that aren't named, such as most elements' outer s, or in no orbital, as between the atoms. Most metals' empty p shells aren't projected on, so their neighbours' counts and shares take in part of that weight.", "These states are calculated without spin–orbit coupling, which would split Au 5d and In 5p."], "values": {"filled_shells": {"Au 5d": {"electrons_per_atom": 9.5, "centre_eV": -5.37, "lower_mark_eV": -6.4, "upper_mark_eV": -4.3}, "In 5s": {"electrons_per_atom": 1.2, "centre_eV": -5.59, "lower_mark_eV": -8.8, "upper_mark_eV": -1.3}, "In 5p": {"electrons_per_atom": 2.0, "centre_eV": -3.61, "lower_mark_eV": -7.7, "upper_mark_eV": -0.6}}, "states_at_the_fermi_level_per_eV_per_atom": 0.33, "mean_states_per_eV_per_atom_in_ranges_from_the_fermi_level": {"−1.5 to 0 eV": 0.35, "−0.3 to 0 eV": 0.33, "0 to 0.3 eV": 0.33, "0 to 1.5 eV": 0.3}, "shares_at_the_fermi_level_percent": {"In 5p": 60, "In 5s": 24, "Au 5d": 8, "the rest": 9}, "states_at_the_fermi_level_per_eV_per_atom_of_its_element": {"Au 5d": 0.076, "In 5s": 0.12, "In 5p": 0.29}}, "structure": {"cell": {"a": 6.571}, "sites": [["Au", "4a", 0, 0, 0], ["In", "8c", 0.25, 0.25, 0.25]], "relaxed_in": "r²SCAN", "starting_structure": "a measured one from the Crystallography Open Database"}, "ground_state": {"method": "r²SCAN", "program": "our DFT code", "energy_above_hull_meV_per_atom": 0, "magnetic_order": "none"}, "notes_on_the_results": {"notes": ["Within 1.5 eV of the Fermi level the density of states, per eV and atom and averaged over about 0.1 eV, is highest (0.41) at the lower end of that range. Within 1.5 eV of the Fermi level it is lowest (0.28) at +1.15 eV."]}, "run_times": {"this_property": ["Our DFT code, r²SCAN single point with density of states (3 atoms, 9×9×9 k-mesh, 17×17×17 k-mesh for the density of states): 6 s on 4 vCPUs (AMD EPYC)."]}}